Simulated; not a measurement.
{"title": "On amorphous HfO₂ with 6.7 F per nm², AlCl₃ hands one Cl to one Hf atom, and leaves with one of the surface's halogen atoms", "sort": "barrier of a ligand exchange", "process": "A model of a step in thermal atomic layer etching. Materials and reagents are varied systematically, so this pair needn't be a known or workable etch.", "equation": "F* + AlCl₃ → Cl* + AlFCl₂", "notation": "A star marks what is bound to the surface. Each gas is the one written molecule, though some would condense or form dimers, as those of Al and Ga do strongly.", "surface": "amorphous HfO₂ with 6.7 F per nm². The reacting atom is one of the top Hf atoms, chosen for its bonds to F. It starts with 5 F and 1 O as neighbours, of which 1 F is terminal. Only paths that hand the ligand to that atom were searched. A deeper search found a form 0.21 eV lower in r²SCAN+rVV10, from which no path was sought.", "series": [{"series": "On fluorides and fluorinated surfaces, AlCl₃ hands one Cl to a metal atom, and leaves with one of the surface's halogen atoms", "what_changes": "the surface", "here": "amorphous HfO₂ with 6.7 F per nm²"}, {"series": "On amorphous HfO₂ with 6.7 F per nm², a reagent hands one Cl to one Hf atom, and leaves with one of the surface's halogen atoms", "what_changes": "the reagent", "here": "AlCl₃"}, {"series": "On amorphous HfO₂ with 6.7 F per nm², MCl₃ hands one Cl to one Hf atom, and leaves with one of the surface's halogen atoms", "what_changes": "the central atom M", "here": "Al"}, {"series": "On amorphous HfO₂ with 6.7 F per nm², a compound of Al hands one Cl to one Hf atom, and leaves with one of the surface's halogen atoms", "what_changes": "the ligands that stay", "here": "AlCl₃"}, {"series": "On amorphous HfO₂ with 6.7 F per nm², AlL₃ hands one L to one Hf atom, and leaves with one of the surface's halogen atoms", "what_changes": "the ligand L", "here": "Cl"}], "method": {"slab": "The slab was cut from a glass that the learned potential PET-MAD-S 1.6 quenched from the melt, and that r²SCAN+rVV10 relaxed to zero stress. Its lower part is held, and carries three split water molecules. That potential placed the water, and annealed the slab, and r²SCAN+rVV10 then chose among several forms. The top's F atoms took the places of the hydroxyls from four split water molecules. For this record DFT relaxed all but the 49 held atoms of the slab's 97 (Hf₂₈H₆O₅₅F₈), in a periodic cell of 11.05 by 10.82 Å at 92° (1.19 nm²) that is 30 Å high.", "dft": "Plane-wave PAW DFT, with a cutoff of 570 eV (around which the plane waves fade out), the Γ point alone, Gaussian smearing of 0.02 eV and a dipole correction. Each gas is one molecule in a box, at the same cutoff. Structures were converged on r²SCAN+rVV10's own forces, to 0.03 eV/Å unless a doubt says otherwise, by our optimiser, in which a learned potential only chooses the next point. Each energy is then a single point with a search for lower electronic states, magnetic ones included. The values in HSE06-D3(BJ), rev-vdW-DF2, RPBE and ωB97M-V are such single points on r²SCAN+rVV10's structures, and not those methods' own minima or saddles. RPBE has no dispersion term, so can put a state that dispersion binds, as it does a large adsorbed molecule, far too high.", "search": "Paths were searched with the potential PET-MAD (PET-MAD-S 1.6, learned from r²SCAN without spin), with D3(BJ) added. From 33 choices of reacting atoms it relaxed 204 poses with the bonds half made, tried to climb from 39 of them to saddles, and drove the bonds from 20 other starts, and found 26 paths, repeats included. The choices were of these sorts: Al goes to a terminal F of the same Hf atom; Al goes to a bridging F of the same Hf atom; Al goes to a bridging F that isn't bonded to that Hf atom. 6 of the lowest paths were then tried in DFT. The record gives one that runs downhill from the gas if there is one, and otherwise the lowest, preferring those without side reactions. Each saddle has a negative curvature in DFT, and was followed down on both sides. A lower path, or another reaction altogether, may exist. Any barrier between the gas and the path's start wasn't searched for in DFT. Where a path's products lie above its saddle, it was ranked mostly by their energy in the potential. The potential also searched for deeper bound states, from about 30 starts in which the ligand had already passed. DFT relaxed the adsorbed complex from a given start, which came from a separate calculation of this gas's adsorption anywhere on this face. DFT relaxed the deeper bound state itself from a given start, which was adapted from a like gas's structure on this face.", "zero_point_terms": "They are harmonic, from the vibrations of 12 atoms at and around the reacting bonds, with all the others held.", "warnings": "The optimiser's points go through the program's interface for dynamics, which can warn of a trajectory's energy whenever the search jumps to an unrelated structure. A real change of electronic state at a given structure shows against its single point, and is then listed as a doubt."}, "known_errors": ["This sort missed our check against the temperatures at which chlorosilanes begin to exchange Cl for F on fluoride powders, which tests only an order. Over 14 cases, the path's highest point over the free reagent in r²SCAN+rVV10 put 16 of 22 like pairs (73%) in the measured order, where the mark was 75% and chance gives 50%. No other reagent or sort of surface was tested. Si(CH₃)₄, which doesn't react, lay above SiCl₄ on 5 of the 5 fluorides that have both values, where the mark was 5 of 6. No single step's measured barrier was found.", "A search with twice the effort and another seed led DFT to a highest saddle or a product over 0.1 eV lower in 8 of 28 repeated cases (by up to 1.19 eV), and to another sort of outcome in 3. On bare oxides alone, it found a lower one in 4 of 7. A finer k-mesh changed 14 cases' energies by 0.003 eV on average (0.4% of their mean size), and by at most 0.01.", "Molecules and crystals passed our check of the changes between like cases, against measured or tabulated enthalpies, which include the vibrations that these energies lack. r²SCAN+rVV10's mean errors, with their shares of the enthalpies' mean size, were 0.17 eV (5%) for 19 sublimations of halides, 0.10 eV (9%) for 13 gaseous dimers and adducts, 0.31 eV (33%) for 9 gas reactions that each exchange two to four F for Cl (half of it from InF₃ alone) and 0.33 eV (35%) for 4 reactions that form gaseous acetylacetonates. In the first two groups its values mostly lie above the enthalpies. On r²SCAN+rVV10's structures the four shares were 4, 8, 50 and 52% in HSE06-D3(BJ); 11, 10, 39 and 46% in rev-vdW-DF2; 43, 42, 41 and 53% in RPBE; 4, 5, 35 and 24% in ωB97M-V.", "Energies are electronic ones, extrapolated to no smearing, with no zero-point, thermal or entropy terms and no spin–orbit coupling. They hold for this slab and coverage, and the slab's size wasn't varied for this case."], "doubts": ["This is one patch of 1.2 nm² of one glass, whose sites differ from each other and from other patches'.", "Some of these results are doubtful; see the notes after them."], "reacting_bonds": {"site_and_mechanism": "Al goes to a bridging F of the same Hf atom", "bonds_to_form": ["Cl99–Hf55", "Al98–F72"], "bonds_to_break": ["Al98–Cl99"], "bonds_free_to_break_or_stay": ["F72–Hf55", "F72–Hf74"]}, "outcome": "Three saddles were found on the path. This path's largest rise is from the adsorbed complex to the products apart. Off this path, a larger rise is the leaving molecule's desorption (with any later settling of the surface), after the exchange, from the most strongly bound state that was found.", "values": [{"quantity": "barrier", "definition": "The energy of saddle 1 less that of the adsorbed complex. It's the path's largest rise from a minimum to a later saddle. The path itself starts 0.52 eV above the latter, and no barrier between those two was calculated. Each method takes its own largest such value, among the sound states that it calculated, so in HSE06-D3(BJ), rev-vdW-DF2 and RPBE it's from the adsorbed complex to saddle 2.", "eV": {"r²SCAN+rVV10": 0.57, "HSE06-D3(BJ)": 0.71, "rev-vdW-DF2": 0.59, "RPBE": 0.57, "ωB97M-V": 0.57}, "agreement": "The slab's 4 methods with dispersion span 0.14 eV, or 25% of r²SCAN+rVV10's value.", "zero_point_term_to_add_eV": {"r²SCAN+rVV10": -0.01}}, {"quantity": "saddle's energy from the gas", "definition": "The energy of saddle 1 less that of the reactants apart. It's negative where the saddle lies below the gas's level. Each method takes its own largest such value, among the sound states that it calculated, so in HSE06-D3(BJ), rev-vdW-DF2 and RPBE it's from the reactants apart to saddle 2.", "eV": {"r²SCAN+rVV10": -1.77, "HSE06-D3(BJ)": -1.69, "rev-vdW-DF2": -1.37, "RPBE": -0.33, "ωB97M-V": -1.73}, "agreement": "The slab's 4 methods with dispersion agree on the sign, and span 0.40 eV, or 23% of r²SCAN+rVV10's value. RPBE, without dispersion, has the same sign as r²SCAN+rVV10.", "zero_point_term_to_add_eV": {"r²SCAN+rVV10": 0.04}}, {"quantity": "reverse barrier", "definition": "The energy of saddle 1 less that of the path's end. It's the largest such rise on the way back from the path's end. Each method takes its own largest such value, among the sound states that it calculated, so in HSE06-D3(BJ), rev-vdW-DF2 and RPBE it's from the path's end to saddle 2.", "eV": {"r²SCAN+rVV10": 0.35, "HSE06-D3(BJ)": 0.45, "rev-vdW-DF2": 0.32, "RPBE": 0.51, "ωB97M-V": 0.28}, "agreement": "The slab's 4 methods with dispersion span 0.17 eV, or 49% of r²SCAN+rVV10's value.", "zero_point_term_to_add_eV": {"r²SCAN+rVV10": -0.02}}, {"quantity": "largest rise", "definition": "Each method's own largest rise from one state to a later one, between the reactants and the products, among the path's states that it calculated. In r²SCAN+rVV10 it's from the adsorbed complex to the products apart.", "eV": {"r²SCAN+rVV10": 2.36, "HSE06-D3(BJ)": 2.38, "rev-vdW-DF2": 1.97, "RPBE": 0.98, "ωB97M-V": 2.29}, "agreement": "The slab's 4 methods with dispersion span 0.41 eV, or 17% of r²SCAN+rVV10's value.", "zero_point_term_to_add_eV": {"r²SCAN+rVV10": -0.05}}, {"quantity": "adsorption energy", "definition": "The energy of the adsorbed complex less that of the reactants apart. It's negative where the gas binds. That state is a chemically bound adduct, with Al98–F77 formed.", "eV": {"r²SCAN+rVV10": -2.34, "HSE06-D3(BJ)": -2.4, "rev-vdW-DF2": -1.95, "RPBE": -0.89, "ωB97M-V": -2.29}, "agreement": "The slab's 4 methods with dispersion agree on the sign, and span 0.45 eV, or 19% of r²SCAN+rVV10's value. RPBE, without dispersion, has the same sign as r²SCAN+rVV10.", "zero_point_term_to_add_eV": {"r²SCAN+rVV10": 0.05}}, {"quantity": "reaction energy", "definition": "The energy of the products apart less that of the reactants apart. It's negative where the step releases energy. The surface after was relaxed from this path's end, and may not be in its lowest form.", "eV": {"r²SCAN+rVV10": 0.01, "HSE06-D3(BJ)": -0.02, "rev-vdW-DF2": 0.01, "RPBE": 0.08, "ωB97M-V": 0.0}, "agreement": "The slab's 4 methods with dispersion lie on both sides of zero, and span 0.03 eV.", "zero_point_term_to_add_eV": {"r²SCAN+rVV10": 0.0}}, {"quantity": "reaction energy before anything leaves", "definition": "The energy of the path's end less that of the reactants apart.", "eV": {"r²SCAN+rVV10": -2.12, "HSE06-D3(BJ)": -2.14, "rev-vdW-DF2": -1.69, "RPBE": -0.83, "ωB97M-V": -2.01}, "agreement": "The slab's 4 methods with dispersion agree on the sign, and span 0.45 eV, or 21% of r²SCAN+rVV10's value. RPBE, without dispersion, has the same sign as r²SCAN+rVV10.", "zero_point_term_to_add_eV": {"r²SCAN+rVV10": 0.06}}, {"quantity": "desorption energy of what leaves", "definition": "The energy of the products apart less that of the path's end. It includes the surface's relaxation afterwards, and no barrier to it was searched for.", "eV": {"r²SCAN+rVV10": 2.13, "HSE06-D3(BJ)": 2.13, "rev-vdW-DF2": 1.7, "RPBE": 0.92, "ωB97M-V": 2.0}, "agreement": "The slab's 4 methods with dispersion agree on the sign, and span 0.43 eV, or 20% of r²SCAN+rVV10's value. RPBE, without dispersion, has the same sign as r²SCAN+rVV10.", "zero_point_term_to_add_eV": {"r²SCAN+rVV10": -0.06}}, {"quantity": "reaction energy once the surface has settled", "definition": "The same equation's energy, with the surface after in the lowest form that was found for the ligand on that atom. It was relaxed by DFT, at a cutoff of 570 eV throughout, and no path to it was calculated. This record's doubts don't cover that form. It counts from the lower form of the starting surface, and not from the path's own. Any moves count from a rebuilt surface, 0.21 eV below the prepared one in r²SCAN+rVV10, in which the Hf atom has 5 F and 1 O as neighbours. An O and an F beside that atom have traded sites.", "eV": {"r²SCAN+rVV10": -0.03, "rev-vdW-DF2": -0.07, "RPBE": 0.05, "HSE06-D3(BJ)": -0.12, "ωB97M-V": -0.04}, "agreement": "The slab's 4 methods with dispersion agree on the sign, and span 0.09 eV."}, {"quantity": "energy of the deepest bound state that was found", "definition": "From the reactants apart. DFT relaxed it from a given start. The way into it wasn't calculated. In it the exchange is done, and the molecule that is to leave is still adsorbed. It has the bonds Hf55–Cl101 2.33, Hf69–Cl99 3.16, O83–Al98 1.79, Hf84–F97 2.21, F97–Al98 1.74, Al98–Cl99 2.14 and Al98–Cl100 2.07 Å.", "eV": {"r²SCAN+rVV10": -2.63, "HSE06-D3(BJ)": -2.71, "rev-vdW-DF2": -2.17, "RPBE": -0.97, "ωB97M-V": -2.62}, "agreement": "The slab's 4 methods with dispersion agree on the sign, and span 0.54 eV, or 21% of r²SCAN+rVV10's value. RPBE, without dispersion, has the same sign as r²SCAN+rVV10."}, {"quantity": "rise from that state", "definition": "The energy of the leaving gas and the surface after the step, less that state's. It is the leaving molecule's desorption (with any later settling of the surface), after the exchange, from the most strongly bound state that was found. It matters only if the molecule reaches that state. The other values count from the path's own states.", "eV": {"r²SCAN+rVV10": 2.65, "HSE06-D3(BJ)": 2.7, "rev-vdW-DF2": 2.18, "RPBE": 1.06, "ωB97M-V": 2.62}, "agreement": "The slab's 4 methods with dispersion span 0.52 eV, or 20% of r²SCAN+rVV10's value."}], "rate_constants": {"about": "log₁₀ of rates in s⁻¹ over one saddle at one site, by harmonic transition-state theory. Each takes its method's energies, and r²SCAN+rVV10's quantum vibrations of the atoms that the zero-point terms cover, with those under 50 cm⁻¹ raised to that. The spread is that of the methods with dispersion. It isn't the whole error, since tunnelling, other paths, anharmonic motion and the other atoms' entropy are left out. None is given where a barrier is too low for the theory, or from a molecule that the method binds by under 3kT. They haven't been checked against measurements, and aren't rates of growth or etching.", "tables": [{"of": "From the adsorbed complex over saddle 1. The molecule can desorb instead, so this doesn't rank gases by how readily they react. The products lie above this saddle, so the whole step can be far slower. In rev-vdW-DF2 and RPBE another of the path's rises is larger, so there the step can be slower than this.", "rates": [{"celsius": 150, "log10_per_second": {"r²SCAN+rVV10": 5.8, "HSE06-D3(BJ)": 4.3, "rev-vdW-DF2": 6.0, "RPBE": 8.3, "ωB97M-V": 5.8}, "spread_in_decades": 1.7}, {"celsius": 250, "log10_per_second": {"r²SCAN+rVV10": 7.0, "HSE06-D3(BJ)": 5.9, "rev-vdW-DF2": 7.2, "RPBE": 9.1, "ωB97M-V": 7.1}, "spread_in_decades": 1.3}, {"celsius": 350, "log10_per_second": {"r²SCAN+rVV10": 7.9, "HSE06-D3(BJ)": 6.9, "rev-vdW-DF2": 8.1, "RPBE": 9.6, "ωB97M-V": 8.0}, "spread_in_decades": 1.2}]}, {"of": "Backwards from the path's end over saddle 1. The molecule can desorb instead, so this doesn't rank gases by how readily they react. In rev-vdW-DF2 and RPBE another of the path's rises is larger, so there the step can be slower than this.", "rates": [{"celsius": 150, "log10_per_second": {"r²SCAN+rVV10": 8.8, "HSE06-D3(BJ)": 7.7, "rev-vdW-DF2": 9.5, "RPBE": 9.4, "ωB97M-V": 9.6}, "spread_in_decades": 1.9}, {"celsius": 250, "log10_per_second": {"r²SCAN+rVV10": 9.6, "HSE06-D3(BJ)": 8.7, "rev-vdW-DF2": 10.1, "RPBE": 10.0, "ωB97M-V": 10.2}, "spread_in_decades": 1.5}, {"celsius": 350, "log10_per_second": {"r²SCAN+rVV10": 10.1, "HSE06-D3(BJ)": 9.4, "rev-vdW-DF2": 10.6, "RPBE": 10.5, "ωB97M-V": 10.6}, "spread_in_decades": 1.2}]}]}, "states": {"about": "All of these are r²SCAN+rVV10's, unless a key names another method. An atom's number is its place in the cell, and a bonded neighbour is any atom within about 1.3 times the sum of the covalent radii, which at a saddle can be a mere contact. Energies count from the surface before the step, with any arriving gas far away. An imaginary wavenumber is from DFT's curvature along a direction that the optimiser's model gave, so its size is a lower limit. A slab's gap and edges are those of the whole thin slab at its k-points, surface states and underside included, so they aren't the material's own. Where a molecule has no bound empty level, its LUMO is a state of its box. The dipole is the whole cell's, and is positive where its positive end is on top.", "in_order": [{"state": "the surface before the step", "is": "a minimum", "lengths_Å": {"F72–Hf55": 2.06, "F72–Hf74": 2.18}, "bonded_neighbours_Å": {"Hf55": "F97 1.89, F72 2.06, F96 2.09, F70 2.15, F94 2.16, O81 1.96", "F72": "Hf55 2.06, Hf74 2.18", "Hf74": "O51 1.96, O66 2.03, O58 2.03, F82 2.16, F72 2.18, F95 2.25, F77 2.43"}, "bader_charges_e": {"Hf55": 2.81, "F72": -0.77, "Hf74": 2.78}, "gap_eV": {"r²SCAN+rVV10": 4.34, "HSE06-D3(BJ)": 5.45}, "band_edges_from_the_vacuum_eV": {"r²SCAN+rVV10": {"highest_filled": -7.09, "lowest_empty": -2.74}, "HSE06-D3(BJ)": {"highest_filled": -7.78, "lowest_empty": -2.34}}, "dipole_e_Å": -0.4}, {"state": "the arriving gas", "is": "a molecule of AlCl₃", "lengths_Å": {"Al98–Cl99": 2.07}, "bonded_neighbours_Å": {"Al98": "Cl100 2.07, Cl101 2.07, Cl99 2.07", "Cl99": "Al98 2.07"}, "bader_charges_e": {"Al98": 2.44, "Cl99": -0.81}, "homo_lumo_gap_eV": {"r²SCAN+rVV10": 6.51, "HSE06-D3(BJ)": 7.14}}, {"state": "the adsorbed complex", "is": "a minimum off the path, the lowest that was found with the gas whole, which may lie at another site", "energy_eV": -2.34, "lengths_Å": {"Al98–Cl99": 2.17, "Al98–F77": 1.74, "Cl100–Hf74": 2.77}, "bonded_neighbours_Å": {"Hf74": "O51 1.95, O58 2.03, O66 2.03, F72 2.19, F82 2.21, F95 2.22, Cl100 2.77", "F77": "Al98 1.74, Hf73 2.24", "Al98": "F77 1.74, Cl101 2.08, Cl100 2.15, Cl99 2.17", "Cl99": "Al98 2.17, Hf73 2.78", "Cl100": "Al98 2.15, Hf74 2.77"}, "bader_charges_e": {"Hf74": 2.75, "F77": -0.88, "Al98": 2.51, "Cl99": -0.79, "Cl100": -0.78, "sum over the atoms from the gas": 0.13}, "gap_eV": {"r²SCAN+rVV10": 4.34, "HSE06-D3(BJ)": 5.45}, "dipole_e_Å": -0.44, "other_bonds_since_the_reactants": "Hf73–Cl99, Hf74–Cl100 and F77–Al98 formed"}, {"state": "the path's start", "is": "a minimum", "energy_eV": -1.82, "lengths_Å": {"Cl99–Hf55": 4.25, "Al98–F72": 3.2, "Al98–Cl99": 2.1, "F72–Hf55": 2.0, "F72–Hf74": 2.22}, "other_bonds_since_the_reactants": "Hf74–Cl100 and F97–Al98 formed"}, {"state": "saddle 1", "is": "a saddle", "energy_eV": -1.77, "lengths_Å": {"Cl99–Hf55": 3.41, "Al98–F72": 3.04, "Al98–Cl99": 2.13, "F72–Hf55": 2.01, "F72–Hf74": 2.22}, "angles_deg": {"Al98–Cl99–Hf55": 72, "F72–Hf55–Cl99": 74, "Cl99–Al98–F72": 82, "Hf55–F72–Al98": 83, "Hf74–F72–Al98": 101}, "imaginary_wavenumber_per_cm": 39, "bonded_neighbours_Å": {"Hf55": "O81 1.89, F72 2.01, F96 2.07, F94 2.08, F97 2.10, F70 2.16", "F72": "Hf55 2.01, Hf74 2.22", "Hf74": "O51 2.01, O66 2.03, O58 2.04, F82 2.20, F72 2.22, F95 2.28, F77 2.47, Cl100 2.75", "Al98": "F97 1.78, Cl101 2.08, Cl99 2.13, Cl100 2.20", "Cl99": "Al98 2.13"}, "bader_charges_e": {"Hf55": 2.79, "F72": -0.76, "Hf74": 2.77, "Al98": 2.51, "Cl99": -0.81}, "gap_eV": {"r²SCAN+rVV10": 4.36, "HSE06-D3(BJ)": 5.46}, "dipole_e_Å": -0.7, "other_bonds_since_the_reactants": "Hf74–Cl100 and F97–Al98 formed"}, {"state": "intermediate 1", "is": "a minimum", "energy_eV": -1.81, "lengths_Å": {"Cl99–Hf55": 2.88, "Al98–F72": 2.95, "Al98–Cl99": 2.18, "F72–Hf55": 2.02, "F72–Hf74": 2.22}, "other_bonds_since_the_reactants": "Hf74–Cl100 and F97–Al98 formed"}, {"state": "saddle 2", "is": "a saddle", "energy_eV": -1.78, "lengths_Å": {"Cl99–Hf55": 2.8, "Al98–F72": 2.73, "Al98–Cl99": 2.22, "F72–Hf55": 2.03, "F72–Hf74": 2.25}, "angles_deg": {"Al98–Cl99–Hf55": 79, "F72–Hf55–Cl99": 78, "Cl99–Al98–F72": 76, "Hf55–F72–Al98": 84, "Hf74–F72–Al98": 97}, "imaginary_wavenumber_per_cm": 52, "bonded_neighbours_Å": {"Hf55": "O81 1.91, F72 2.03, F96 2.08, F94 2.08, F97 2.15, F70 2.16, Cl99 2.80", "F72": "Hf55 2.03, Hf74 2.25", "Hf74": "O66 2.02, O51 2.02, O58 2.03, F82 2.22, F72 2.25, F95 2.29, F77 2.45, Cl100 2.73", "Al98": "F97 1.76, Cl101 2.08, Cl100 2.20, Cl99 2.22", "Cl99": "Al98 2.22, Hf55 2.80"}, "bader_charges_e": {"Hf55": 2.77, "F72": -0.78, "Hf74": 2.77, "Al98": 2.52, "Cl99": -0.78}, "gap_eV": {"r²SCAN+rVV10": 4.37, "HSE06-D3(BJ)": 5.47}, "dipole_e_Å": -0.57, "other_bonds_since_the_reactants": "Hf74–Cl100 and F97–Al98 formed"}, {"state": "intermediate 2", "is": "a minimum", "energy_eV": -1.96, "lengths_Å": {"Cl99–Hf55": 2.64, "Al98–F72": 2.35, "Al98–Cl99": 2.38, "F72–Hf55": 2.07, "F72–Hf74": 2.26}, "other_bonds_since_the_reactants": "Hf74–Cl100, F95–Al98 and F97–Al98 formed"}, {"state": "saddle 3", "is": "a saddle", "energy_eV": -1.94, "lengths_Å": {"Cl99–Hf55": 2.49, "Al98–F72": 1.94, "Al98–Cl99": 2.78, "F72–Hf55": 2.15, "F72–Hf74": 2.4}, "angles_deg": {"Al98–Cl99–Hf55": 72, "F72–Hf55–Cl99": 76, "Cl99–Al98–F72": 73, "Hf55–F72–Al98": 98, "Hf74–F72–Al98": 103}, "imaginary_wavenumber_per_cm": 62, "bonded_neighbours_Å": {"Hf55": "O81 1.95, F94 2.08, F70 2.10, F96 2.11, F97 2.14, F72 2.15, Cl99 2.49", "F72": "Al98 1.94, Hf55 2.15, Hf74 2.40", "Hf74": "O66 1.97, O58 2.01, O51 2.03, F82 2.22, F77 2.36, F72 2.40, Cl100 2.60", "Al98": "F97 1.79, F95 1.83, F72 1.94, Cl101 2.09, Cl100 2.30, Cl99 2.78", "Cl99": "Hf55 2.49, Al98 2.78"}, "bader_charges_e": {"Hf55": 2.76, "F72": -0.85, "Hf74": 2.72, "Al98": 2.56, "Cl99": -0.71}, "gap_eV": {"r²SCAN+rVV10": 4.37, "HSE06-D3(BJ)": 5.46}, "dipole_e_Å": -1.04, "other_bonds_since_the_reactants": "Hf74–Cl100, F95–Al98 and F97–Al98 formed, and Hf74–F95 and Hf79–O81 parted"}, {"state": "the path's end", "is": "a minimum", "energy_eV": -2.12, "lengths_Å": {"Cl99–Hf55": 2.39, "Al98–F72": 1.82, "Al98–Cl99": 4.07, "F72–Hf55": 2.11, "F72–Hf74": 3.0}, "bonded_neighbours_Å": {"Hf55": "O81 2.01, F94 2.09, F96 2.11, F72 2.11, F70 2.13, F97 2.15, Cl99 2.39", "F72": "Al98 1.82, Hf55 2.11", "Hf74": "O58 1.97, O66 1.98, O51 2.00, F82 2.23, F77 2.31, Cl100 2.55", "Al98": "F95 1.77, F97 1.79, F72 1.82, Cl101 2.08, Cl100 2.35", "Cl99": "Hf55 2.39"}, "bader_charges_e": {"Hf55": 2.77, "F72": -0.84, "Hf74": 2.69, "Al98": 2.57, "Cl99": -0.67}, "gap_eV": {"r²SCAN+rVV10": 4.38, "HSE06-D3(BJ)": 5.5}, "dipole_e_Å": -1.09, "other_bonds_since_the_reactants": "Hf74–Cl100, F95–Al98 and F97–Al98 formed, and Hf74–F95 parted"}, {"state": "the surface after the step", "is": "a minimum", "lengths_Å": {"Cl99–Hf55": 2.35}, "bonded_neighbours_Å": {"Hf55": "O81 1.94, F97 2.06, F96 2.09, F70 2.14, F94 2.15, Cl99 2.35", "Hf74": "O51 1.96, O66 2.03, O58 2.03, F82 2.17, F97 2.18, F95 2.24, F77 2.43", "Cl99": "Hf55 2.35"}, "bader_charges_e": {"Hf55": 2.73, "Hf74": 2.78, "Cl99": -0.63}, "gap_eV": {"r²SCAN+rVV10": 4.35, "HSE06-D3(BJ)": 5.45}, "band_edges_from_the_vacuum_eV": {"r²SCAN+rVV10": {"highest_filled": -7.21, "lowest_empty": -2.86}, "HSE06-D3(BJ)": {"highest_filled": -7.89, "lowest_empty": -2.44}}, "dipole_e_Å": -0.48, "other_bonds_since_the_reactants": "Hf74–F97 formed"}, {"state": "the leaving gas", "is": "a molecule of AlCl₂F", "lengths_Å": {"Al98–F72": 1.63}, "bonded_neighbours_Å": {"F72": "Al98 1.63", "Al98": "F72 1.63, Cl100 2.06, Cl101 2.06"}, "bader_charges_e": {"F72": -0.87, "Al98": 2.5}, "homo_lumo_gap_eV": {"r²SCAN+rVV10": 6.72, "HSE06-D3(BJ)": 7.36}}]}, "structures": {"about": "Positions in Å of the reacting groups and the atoms that hold them, with the vacuum along +z. The minima and saddles are r²SCAN+rVV10's. The slab is periodic in its plane, so two bonded atoms may be printed a cell apart.", "the path's start": "O51 3.80 2.73 14.56; Hf55 4.62 5.55 16.62; O58 4.45 0.14 14.57; O66 6.44 1.89 15.04; F70 6.75 5.72 16.94; F72 5.29 3.68 16.52; Hf74 4.67 1.61 15.98; F77 6.46 -0.04 16.65; O81 3.37 5.27 15.21; F82 3.30 0.02 16.62; F94 3.14 6.91 17.15; F95 2.87 2.78 16.86; F96 5.44 7.14 15.63; F97 4.14 4.82 18.50; Al98 4.73 3.60 19.67; Cl99 6.62 4.37 20.18; Cl100 5.04 1.66 18.65; Cl101 3.23 3.41 21.09", "saddle 1": "O51 3.80 2.74 14.57; Hf55 4.61 5.57 16.71; O58 4.44 0.16 14.56; O66 6.44 1.91 15.05; F70 6.76 5.62 16.87; F72 5.22 3.66 16.62; Hf74 4.66 1.60 15.99; F77 6.42 0.01 16.66; O81 3.43 5.31 15.26; F82 3.31 -0.02 16.62; F94 3.15 7.00 17.15; F95 2.83 2.64 16.85; F96 5.47 7.19 15.74; F97 3.55 4.68 18.30; Al98 4.31 3.64 19.52; Cl99 6.01 4.89 19.75; Cl100 4.94 1.69 18.72; Cl101 2.97 3.39 21.09", "saddle 2": "O51 3.80 2.76 14.60; Hf55 4.60 5.64 16.76; O58 4.44 0.17 14.55; O66 6.44 1.93 15.08; F70 6.75 5.55 16.83; F72 5.10 3.68 16.68; Hf74 4.67 1.58 15.99; F77 6.42 0.00 16.66; O81 3.46 5.39 15.25; F82 3.32 -0.06 16.61; F94 3.17 7.12 17.12; F95 2.79 2.53 16.89; F96 5.53 7.25 15.82; F97 3.06 4.69 17.92; Al98 3.75 3.54 19.05; Cl99 5.29 5.10 19.42; Cl100 4.89 1.69 18.71; Cl101 2.34 3.20 20.54", "saddle 3": "O51 3.79 2.76 14.74; Hf55 4.57 5.82 16.91; O58 4.47 0.13 14.55; O66 6.48 1.95 15.13; F70 6.52 5.21 16.44; F72 4.65 3.67 17.00; Hf74 4.77 1.50 15.99; F77 6.42 -0.07 16.61; O81 3.52 5.52 15.30; F82 3.26 -0.03 16.58; F94 3.20 7.37 17.05; F95 2.40 2.70 17.14; F96 5.76 7.41 16.20; F97 2.86 5.01 17.91; Al98 3.43 3.40 18.48; Cl99 5.26 5.35 19.26; Cl100 4.77 1.54 18.59; Cl101 2.38 3.21 20.28", "the path's end": "O51 3.83 2.78 14.90; Hf55 4.56 6.01 17.06; O58 4.47 0.07 14.53; O66 6.49 1.92 15.12; F70 6.52 5.35 16.56; F72 4.77 3.96 17.52; Hf74 4.78 1.39 15.97; F77 6.44 -0.09 16.60; O81 3.44 5.50 15.48; F82 3.23 -0.10 16.56; F94 3.08 7.48 17.04; F95 2.28 2.96 17.24; F96 5.61 7.43 15.90; F97 2.99 5.21 18.27; Al98 3.35 3.48 18.54; Cl99 5.49 6.91 19.07; Cl100 4.59 1.48 18.51; Cl101 2.68 3.29 20.51", "the deeper bound state": "O51 3.81 2.76 14.54; Hf55 4.68 5.55 16.82; O58 4.46 0.17 14.53; O66 6.42 1.95 14.99; Hf69 -0.99 8.63 14.78; F70 6.80 5.58 16.93; F72 5.21 3.56 16.77; Hf74 4.64 1.63 15.93; F77 6.37 0.21 16.71; O81 3.30 5.21 15.46; F82 3.37 0.02 16.60; O83 0.97 8.79 15.99; Hf84 1.91 6.76 15.52; F94 3.39 7.25 16.94; F95 2.88 2.61 16.85; F96 5.52 7.10 15.70; F97 0.95 6.86 17.51; Al98 0.63 8.56 17.73; Cl99 -1.49 8.83 17.89; Cl100 1.76 9.45 19.22; Cl101 4.11 5.33 19.07"}, "notes_on_the_results": {"doubts": ["The path's start lies 0.52 eV above the adsorbed complex. No path up to it was converged, so a higher saddle may lie there.", "In the adsorbed complex, from which the barrier counts, the gas is bonded to Hf73, Hf74 and F77 and not to the reacting site. In r²SCAN+rVV10 0.52 eV of that value is its move from there to the path's start."]}, "run_times": ["search for a molecule's low forms with the learned potential OrbMol-v2, 2 runs (4 atoms): 10 to 14 s each on 8 vCPUs (AMD EPYC).", "search for the step's paths with the learned potential PET-MAD and D3(BJ) (101 atoms): 3,859 s on 16 vCPUs (Intel Xeon).", "r²SCAN+rVV10 relaxation, with the learned potential PET-MAD choosing the steps, 18 runs (97 to 101 atoms): 52 to 187 s each on 16 vCPUs (AMD EPYC, AMD EPYC 9755, Intel Xeon, Intel Xeon 6975P-C).", "r²SCAN+rVV10 single point, with a search for lower electronic states, 25 runs (97 to 101 atoms): 105 to 330 s each on 16 vCPUs (AMD EPYC, AMD EPYC 9755, Intel Xeon, Intel Xeon 6975P-C).", "r²SCAN+rVV10 relaxation of a molecule in the DFT code, with the learned potential PET-MAD choosing the steps, 3 runs (4 atoms): 24 to 30 s each on 8 vCPUs (AMD EPYC, Intel Xeon).", "r²SCAN+rVV10 single point of a molecule in the DFT code, with a search for lower electronic states, 5 runs (4 atoms): 20 to 39 s each on 8 vCPUs (AMD EPYC, AMD EPYC 9755, Intel Xeon).", "r²SCAN+rVV10 search for saddles and their ends in the DFT code, with the learned potential PET-MAD choosing the steps (101 atoms): 3,434 s on 16 vCPUs (AMD EPYC).", "rev-vdW-DF2 single point of a molecule in the DFT code, with a search for lower electronic states, 4 runs (4 atoms): 19 to 26 s each on 8 vCPUs (AMD EPYC, Intel Xeon).", "RPBE single point of a molecule in the DFT code, with a search for lower electronic states, 4 runs (4 atoms): 10 to 16 s each on 8 vCPUs (AMD EPYC).", "HSE06-D3(BJ) single point of a molecule in the DFT code, with a search for lower electronic states, 4 runs (4 atoms): 22 to 32 s each on 8 vCPUs (AMD EPYC, Intel Xeon).", "ωB97M-V single point of a molecule in the DFT code, with a search for lower electronic states, 4 runs (4 atoms): 48 to 57 s each on 8 vCPUs (AMD EPYC, Intel Xeon).", "rev-vdW-DF2 single point, with a search for lower electronic states, 5 runs (97 to 101 atoms): 85 to 153 s each on 16 vCPUs (AMD EPYC, AMD EPYC 9755).", "RPBE single point, with a search for lower electronic states, 5 runs (97 to 101 atoms): 62 to 113 s each on 16 vCPUs (AMD EPYC, AMD EPYC 9755).", "HSE06-D3(BJ) single point, with a search for lower electronic states, 5 runs (97 to 101 atoms): 20 to 29 s each on one H100.", "ωB97M-V single point, with a search for lower electronic states, 5 runs (97 to 101 atoms): 49 to 61 s each on one H100.", "rev-vdW-DF2 single points on 6 structures in the DFT code, with a search for lower electronic states (101 atoms): 568 s on 16 vCPUs (AMD EPYC 9755).", "RPBE single points on 6 structures in the DFT code, with a search for lower electronic states (101 atoms): 422 s on 16 vCPUs (AMD EPYC 9755).", "HSE06-D3(BJ) single points on 6 structures in the DFT code, with a search for lower electronic states (101 atoms): 118 s on one H100.", "ωB97M-V single points on 6 structures in the DFT code, with a search for lower electronic states (101 atoms): 335 s on one H100.", "r²SCAN+rVV10 force constants by finite differences in the DFT code, 8 runs (97 to 101 atoms): 427 to 2,089 s each on 16 vCPUs (AMD EPYC, AMD EPYC 9755, Intel Xeon, Intel Xeon 6975P-C).", "r²SCAN+rVV10 force constants by finite differences in the DFT code, 2 runs (4 atoms): 91 to 134 s each on 8 vCPUs (AMD EPYC, Intel Xeon).", "search for bound states with the learned potential PET-MAD and D3(BJ), 2 runs (101 atoms): 188 to 313 s each on 16 vCPUs (AMD EPYC 9755, Intel Xeon).", "search for low forms with the learned potential PET-MAD and D3(BJ), 2 runs (92 to 97 atoms): 934 to 3,118 s each on 16 vCPUs (AMD EPYC).", "search for low forms with the learned potential PET-MAD and D3(BJ), 2 runs (92 to 97 atoms): 1,340 to 1,864 s each on 32 vCPUs (AMD EPYC, Intel Xeon).", "r²SCAN+rVV10 relaxation of a molecule in the DFT code, with the learned potential OrbMol-v2 choosing the steps, 2 runs (4 atoms): 14 to 15 s each on 16 vCPUs (AMD EPYC)."]}